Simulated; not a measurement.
{"series": "A free film of polar orthorhombic (Pca2₁) Hf0.5Zr0.5O2 with (001) faces, 6 layers of cations thick, with its lattice free", "what_changes": "what cancels the polarisation's bound charge", "about": "These values are gathered from the members' own records, and the series may have further members that aren't given here. A pair of members is compared in the methods that have both. The methods disagree on it if two put it in opposite orders, each by more than any stated margin, and it's otherwise too close to tell if one is within that margin. Signs are counted likewise. A percentage is null where the mean size is within the margin. Agreement between methods doesn't show that they're right.", "quantities": [{"quantity": "the film's gap, in eV", "methods_and_checks": [{"for": ["nothing"], "about": "Single points, in VASP unless another code is named, on r²SCAN+rVV10 structures that the learned potential PET-MAD searched, at 0 K with static nuclei. One-shot HSE06 is HSE06's energy and levels on r²SCAN+rVV10's orbitals, without self-consistency. The crystals' ionisation energies in HSE06, one-shot or self-consistent, against 9 from photoemission on oxides and GaN: 7% off on average (our mark is 10%), and 3 are too large in size; the changes between them are 71% off (mark 50%), and 24 of 27 go the right way. This missed our marks. A search with twice the effort, from another seed, found a lower form, by over 0.02 J/m², in 0 of 40 bare films that keep their phase. The largest gain was 0.00 J/m², or 0% of their mean surface energy. The records give the forms so found, but a film with no such start may have missed as much. One-shot gaps are wider than self-consistent ones by 10% in TiO2, 32% in CeO2, and within 5% of them in our other compounds that had both."}, {"for": ["1 × (OH⁻ added on the polarisation's positive face and H⁺ added on its negative one)"], "about": "Single points, in VASP unless another code is named, on r²SCAN+rVV10 structures that the learned potential PET-MAD searched, at 0 K with static nuclei. One-shot HSE06 is HSE06's energy and levels on r²SCAN+rVV10's orbitals, without self-consistency. The crystals' ionisation energies in HSE06, one-shot or self-consistent, against 9 from photoemission on oxides and GaN: 7% off on average (our mark is 10%), and 3 are too large in size; the changes between them are 71% off (mark 50%), and 24 of 27 go the right way. This missed our marks. A search with twice the effort, from another seed, found a lower form, by over 0.02 J/m², in 3 of 34 films with an ending or moved ions that keep their phase. The largest gain was 0.09 J/m², or 8% of their mean surface energy. The records give the forms so found, but a film with no such start may have missed as much. With hydrogen on the faces, the levels depend on which of several nearly tied arrangements is lowest. In 33 of our first 94 watered films with several forms, those within 0.1 eV of each other differed by over 0.5 eV in the vacuum's step, and by up to 1.9 eV, or 30% of an ionisation energy. One-shot gaps are wider than self-consistent ones by 10% in TiO2, 32% in CeO2, and within 5% of them in our other compounds that had both."}], "members": [{"member": "nothing", "note": "It has left its phase, as it was cut. DFT relaxed no start in that phase.", "r²SCAN+rVV10": 4.81, "one-shot HSE06": 6.09, "HSE06": 5.97}, {"member": "1 × (OH⁻ added on the polarisation's positive face and H⁺ added on its negative one)", "r²SCAN+rVV10": 3.86, "one-shot HSE06": 5.14, "HSE06": 5.1}], "agreement": {"margin": 0.05, "all methods": {"on_each_member's_sign": {"agree": 2, "disagree": 0}, "on_each_pair's_order": {"agree": 1, "disagree": 0}}, "one-shot HSE06 against r²SCAN+rVV10": {"on_each_member's_sign": {"agree": 2, "disagree": 0}, "on_each_pair's_order": {"agree": 1, "disagree": 0}, "mean_difference": 1.28, "mean_absolute_difference_as_percent_of_the_mean_size": 29.5, "mean_absolute_difference_in_changes_between_members_as_percent_of_their_mean_size": 0.0}, "HSE06 against r²SCAN+rVV10": {"on_each_member's_sign": {"agree": 2, "disagree": 0}, "on_each_pair's_order": {"agree": 1, "disagree": 0}, "mean_difference": 1.2, "mean_absolute_difference_as_percent_of_the_mean_size": 27.7, "mean_absolute_difference_in_changes_between_members_as_percent_of_their_mean_size": 8.4}}}, {"quantity": "the mean strain of the free lattice, in per cent", "methods_and_checks": [{"for": ["nothing"], "about": "Single points, in VASP unless another code is named, on r²SCAN+rVV10 structures that the learned potential PET-MAD searched, at 0 K with static nuclei. One-shot HSE06 is HSE06's energy and levels on r²SCAN+rVV10's orbitals, without self-consistency. It hasn't been checked against measurements. A search with twice the effort, from another seed, found a lower form, by over 0.02 J/m², in 0 of 40 bare films that keep their phase. The largest gain was 0.00 J/m², or 0% of their mean surface energy. The records give the forms so found, but a film with no such start may have missed as much."}, {"for": ["1 × (OH⁻ added on the polarisation's positive face and H⁺ added on its negative one)"], "about": "Single points, in VASP unless another code is named, on r²SCAN+rVV10 structures that the learned potential PET-MAD searched, at 0 K with static nuclei. One-shot HSE06 is HSE06's energy and levels on r²SCAN+rVV10's orbitals, without self-consistency. It hasn't been checked against measurements. A search with twice the effort, from another seed, found a lower form, by over 0.02 J/m², in 3 of 34 films with an ending or moved ions that keep their phase. The largest gain was 0.09 J/m², or 8% of their mean surface energy. The records give the forms so found, but a film with no such start may have missed as much."}], "members": [{"member": "nothing", "note": "It has left its phase, as it was cut. DFT relaxed no start in that phase.", "r²SCAN+rVV10": -0.35}, {"member": "1 × (OH⁻ added on the polarisation's positive face and H⁺ added on its negative one)", "r²SCAN+rVV10": -0.24}]}, {"quantity": "the vacuum's level beside the polarisation's negative face, over that beside its positive one, in eV", "methods_and_checks": [{"for": ["nothing"], "about": "Single points, in VASP unless another code is named, on r²SCAN+rVV10 structures that the learned potential PET-MAD searched, at 0 K with static nuclei. One-shot HSE06 is HSE06's energy and levels on r²SCAN+rVV10's orbitals, without self-consistency. It hasn't been checked against measurements. A search with twice the effort, from another seed, found a lower form, by over 0.02 J/m², in 0 of 40 bare films that keep their phase. The largest gain was 0.00 J/m², or 0% of their mean surface energy. The records give the forms so found, but a film with no such start may have missed as much."}, {"for": ["1 × (OH⁻ added on the polarisation's positive face and H⁺ added on its negative one)"], "about": "Single points, in VASP unless another code is named, on r²SCAN+rVV10 structures that the learned potential PET-MAD searched, at 0 K with static nuclei. One-shot HSE06 is HSE06's energy and levels on r²SCAN+rVV10's orbitals, without self-consistency. It hasn't been checked against measurements. A search with twice the effort, from another seed, found a lower form, by over 0.02 J/m², in 3 of 34 films with an ending or moved ions that keep their phase. The largest gain was 0.09 J/m², or 8% of their mean surface energy. The records give the forms so found, but a film with no such start may have missed as much. With hydrogen on the faces, the levels depend on which of several nearly tied arrangements is lowest. In 33 of our first 94 watered films with several forms, those within 0.1 eV of each other differed by over 0.5 eV in the vacuum's step, and by up to 1.9 eV, or 30% of an ionisation energy."}], "members": [{"member": "nothing", "note": "It has left its phase, as it was cut. DFT relaxed no start in that phase.", "r²SCAN+rVV10": -0.01, "r²SCAN": -0.01, "PBEsol": -0.01, "LDA": -0.01}, {"member": "1 × (OH⁻ added on the polarisation's positive face and H⁺ added on its negative one)", "r²SCAN+rVV10": -0.18, "r²SCAN": -0.18, "PBEsol": -0.2, "LDA": -0.21}], "agreement": {"margin": 0.05, "all methods": {"on_each_member's_sign": {"agree": 1, "disagree": 0, "too_close_to_tell": 1}, "on_each_pair's_order": {"agree": 1, "disagree": 0}}, "r²SCAN against r²SCAN+rVV10": {"on_each_member's_sign": {"agree": 1, "disagree": 0, "too_close_to_tell": 1}, "on_each_pair's_order": {"agree": 1, "disagree": 0}, "mean_difference": 0.0, "mean_absolute_difference_as_percent_of_the_mean_size": 0.0, "mean_absolute_difference_in_changes_between_members_as_percent_of_their_mean_size": 0.0}, "PBEsol against r²SCAN+rVV10": {"on_each_member's_sign": {"agree": 1, "disagree": 0, "too_close_to_tell": 1}, "on_each_pair's_order": {"agree": 1, "disagree": 0}, "mean_difference": -0.01, "mean_absolute_difference_as_percent_of_the_mean_size": 10.5, "mean_absolute_difference_in_changes_between_members_as_percent_of_their_mean_size": 11.8}, "LDA against r²SCAN+rVV10": {"on_each_member's_sign": {"agree": 1, "disagree": 0, "too_close_to_tell": 1}, "on_each_pair's_order": {"agree": 1, "disagree": 0}, "mean_difference": -0.015, "mean_absolute_difference_as_percent_of_the_mean_size": 15.8, "mean_absolute_difference_in_changes_between_members_as_percent_of_their_mean_size": 17.6}}}]}